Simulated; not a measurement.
{"formula": "AuIn2PuO8", "space_group": "C2/m", "property": "magnetic ground state among collinear orders", "method": {"name": "r²SCAN", "program": "dft", "known_error": "On compounds of Ce, Yb and the actinides in our tests, it told rightly whether a magnet has a net moment or is an antiferromagnet in 29 of 41, and gave moments to 30 of 43 that have no magnetic order."}, "notes": ["The moments are spins alone, and a site's is that within a sphere whose radius is about 0.4 of its atom's shortest bond.", "A label such as O2 counts that element's sites, in the structure's order.", "The values with spin–orbit coupling rest on a further run, with no atom moved and the spins started along c. All the others leave it out. A small change in an actinide's spin doesn't show that the coupling matters little.", "A partly filled 5f shell has several states in r²SCAN, and a calculation can end in one that is up to 0.1 eV per atom above the lowest, with another gap and another ranking of the magnetic orders.", "The moments on plutonium are the spins alone, without the orbital moment, which opposes the spin and is usually as large or larger. The real moments on plutonium, and their order, may be quite different, or they may vanish.", "r²SCAN puts the filled 5f levels of plutonium too high and the empty ones too low, so the real gap may be much wider than r²SCAN's, as it was by 1.5 to 2 eV in our tests of three dioxides."], "caution": "Some of these results are doubtful; see the notes after them.", "values": {"magnetic_order": "antiferromagnetic", "kind_of_order_is_decided_in_this_method": true, "net_moment_μB_per_formula_unit": 0.0, "site_moments_μB": {"Pu": [1.04, -1.04], "O2": [0.05, -0.05], "O3": [0.04, -0.04], "O4": [0.05, -0.05]}, "with_spin_orbit": {"sizes_of_spin_moments_μB": {"Pu": 0.94}}, "without_it_on_the_same_k_points": {"sizes_of_spin_moments_μB": {"Pu": 1.04}}, "list_of_orders": [{"order": "the ground state's order (spins opposed in half of the Pu–Pu pairs at 4.91 Å and none at 6.76 Å)", "energy_meV_per_magnetic_atom": -3.0}, {"order": "spins opposed in half of the Pu–Pu pairs at 4.91 Å and all at 6.76 Å", "energy_meV_per_magnetic_atom": -2.9}, {"order": "spins opposed in all of the Pu–Pu pairs at 4.91 Å and none at 6.76 Å", "energy_meV_per_magnetic_atom": -0.3}, {"order": "spins opposed in all of the Pu–Pu pairs at 4.91 Å and all at 6.76 Å", "energy_meV_per_magnetic_atom": -0.2}, {"order": "parallel spins", "energy_meV_per_magnetic_atom": 0}]}, "structure": {"cell": {"a": 7.199, "b": 6.665, "c": 6.76, "beta": 97.07}, "sites": [["Au", "2a", 0, 0, 0], ["In", "4i", 0.4684, 0, 0.2383], ["Pu", "2c", 0, 0, 0.5], ["O", "4g", 0, 0.3008, 0], ["O", "4h", 0, 0.3027, 0.5], ["O", "4i", 0.1721, 0, 0.2526], ["O", "4i", 0.213, 0, 0.6764]], "relaxed_in": "r²SCAN", "starting_structure": "a calculated one from the Alexandria database"}, "ground_state": {"method": "r²SCAN", "program": "dft", "energy_above_hull_meV_per_atom": 81}, "notes_on_the_results": {"notes": ["By their coarse meshes of k-points, the list's energies can be several meV off.", "Spins are opposed in half of the Pu–Pu pairs at 4.91 Å and in all at 6.66 Å. The spins form alternating (110) layers, 4.9 Å apart.", "This is the lowest state found from seven collinear starts. The list's distances and energies, per Pu, are from rougher runs with fewer k-points, on the structure relaxed from parallel spins. With the full k-points, and relaxed only where that promised a gain, this state lies 3.0 meV per Pu below parallel spins. Relaxing this order promised next to no gain, so its structure is the one to which the parallel start relaxed. The list leaves out further states, from 0.0 up."]}}